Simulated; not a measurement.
{"material": "amorphous As₂₉Se₅₃Te₁₈", "family": "selector and phase-change alloys", "design": {"base": "Se", "second": "As", "second_percent": 29, "third": "Te", "third_percent": 18, "fourth": null, "fourth_percent": 0}, "nominal_atomic_percent": {"As": 29.0, "Se": 53.0, "Te": 18.0}, "method": "One cell of this glass, which learned potentials quenched from the melt and DFT then relaxed. One cell's values scatter about the glass's. The melts were cooled under a load, which was chosen to bring six trial glasses near their measured densities. So fast a quench leaves more disorder than a real glass has, and the composition may really crystallise or unmix. VASP then calculated the cells in r²SCAN+rVV10 at one k-point, without spin. A cell counts as relaxed if no force is over 0.15 eV/Å. A learned potential proposes how the ions follow a strain or a field, and directions in which it slides are pinned. That can leave one cell's modulus a fifth too high. The moduli are Voigt's averages, an upper bound. Neighbours are counted within 0.4 Å of the sum of their covalent radii but not across four-membered rings, and their means are over the atoms. The mean bond length averages each kind of bond's median. The formation energy is from the elements' crystals and molecules, whose runs had their own cutoff and k-meshes, with no correction. The electrons' responses are plain r²SCAN's. The spectrum is of independent electrons on a finer mesh, with the empty bands raised by HSE06's shift. Tauc's line is fitted where α is 100,000 to 400,000 per cm. The index is at 1550 nm, from that spectrum alone. The index leaves out the defects' absorption, below the Tauc gap or under 0.25 eV in r²SCAN. A nearly gapless cell's index can be a fifth from the others'.", "check_against_measurements": {"summary": "Against measurements on chalcogenide films and glasses, this method's mean error, and its root-mean-square error in a change, were: density 3% low and 4% (32 cases, and 1 with no value); Young's modulus 14% low and 20% (32 cases); index 7% high and 11% (18 cases); dielectric constant κ 4% high and 24% (8 cases, and 2 with no value); Tauc gap 22% low and 29% (27 cases). Over amorphous materials of all sorts, they were 1% high and 2% for 50 bond lengths, and 1% high and 13% for 53 coordination numbers. Between like materials the Tauc gap did no better than predicting no change. There were too few cases to judge dielectric constant κ. No formation energy or thermal conductivity was compared.", "properties": {"density": {"bar": "met", "least_change_taken_as_resolved": "10%"}, "Young's modulus": {"bar": "missed, with an error in a change of 20%, against a bar of 13% and 44% for predicting no change", "least_change_taken_as_resolved": "22%"}, "refractive index": {"bar": "missed, with an error in a change of 11%, against a bar of 3.5% and 22% for predicting no change", "least_change_taken_as_resolved": "13%"}, "mean bond length": {"bar": "missed, with an error in a change of 2.7% among films, against a bar of 2% and 22% for predicting no change", "least_change_taken_as_resolved": "4%"}, "mean coordination number": {"bar": "missed, with an error in a change of 13% (15% among films), against a bar of 10% and 69% for predicting no change", "least_change_taken_as_resolved": "17%"}}, "failed": {"Tauc gap, between like materials": "an error in a change of 29%, against a bar of 9% and 24% for predicting no change"}}, "atoms_in_the_cell": {"As": 30, "Se": 54, "Te": 18}, "density_g_per_cm3": 4.798, "youngs_modulus_gpa": 17.544, "mean_coordination": 2.314, "mean_bond_length_angstrom": 2.486, "formation_energy_ev_per_atom": 0.006, "refractive_index": 3.308, "tauc_gap_ev": 1.068, "bulk_modulus_gpa": 15.496, "shear_modulus_gpa": 6.689, "hse06_gap_between_levels_at_gamma_ev": 0.444, "failures": ["It gave no response to a field. Its gap in r²SCAN is under 0.25 eV, which is too narrow for a finite field."], "structure_from_the_learned_potential": {"cubic_cell_side_angstrom": 14.493, "positions_angstrom": {"As": [[2.557, 1.163, 0.73], [8.593, 4.538, 7.86], [13.653, 3.632, 6.776], [13.846, 0.873, 9.36], [8.87, 2.051, 13.345], [12.677, 8.393, 6.449], [3.99, 6.123, 0.951], [3.432, 7.178, 12.332], [3.247, 8.395, 3.615], [4.014, 3.382, 12.933], [0.711, 2.165, 3.723], [5.559, 8.724, 9.949], [12.706, 6.839, 8.384], [7.631, 12.813, 3.82], [9.276, 7.24, 5.319], [10.758, 10.208, 3.135], [0.727, 5.97, 10.691], [0.361, 10.931, 5.548], [3.165, 3.11, 6.312], [6.743, 0.832, 13.98], [11.409, 10.597, 12.555], [11.899, 2.007, 12.006], [3.86, 9.638, 6.636], [13.027, 13.113, 3.576], [2.741, 0.73, 9.184], [6.499, 3.82, 4.418], [14.075, 8.439, 3.159], [0.003, 8.842, 13.168], [9.454, 1.804, 4.061], [8.747, 4.46, 1.678]], "Se": [[4.178, 2.935, 4.131], [2.988, 6.092, 3.153], [0.542, 6.235, 8.299], [9.136, 7.818, 12.499], [5.276, 13.476, 3.77], [2.489, 11.616, 6.39], [9.921, 10.964, 1.028], [1.087, 2.96, 1.514], [6.701, 5.459, 2.503], [13.681, 0.392, 11.69], [9.668, 1.038, 9.843], [11.95, 3.127, 9.875], [10.815, 12.965, 12.506], [10.974, 12.287, 4.486], [6.909, 10.224, 8.661], [9.99, 6.528, 1.714], [5.848, 0.444, 11.78], [2.057, 12.248, 13.669], [12.547, 1.625, 6.224], [2.236, 1.713, 12.933], [13.685, 10.266, 7.578], [5.339, 2.599, 0.299], [11.758, 5.176, 6.906], [7.183, 1.814, 3.285], [1.119, 2.542, 9.287], [9.29, 0.785, 6.319], [5.332, 2.614, 11.074], [8.495, 4.371, 13.733], [0.084, 4.309, 4.573], [2.168, 8.066, 5.746], [13.752, 11.07, 12.49], [7.583, 10.878, 5.262], [7.387, 13.93, 6.073], [2.024, 6.007, 13.953], [5.126, 10.372, 11.703], [3.468, 8.624, 8.772], [7.757, 5.069, 10.077], [4.752, 4.255, 7.693], [0.589, 8.38, 10.883], [1.024, 13.534, 9.022], [10.915, 9.988, 10.177], [3.178, 5.618, 10.506], [13.911, 6.536, 1.683], [4.334, 8.487, 0.69], [1.519, 9.469, 2.255], [9.649, 4.037, 4.714], [10.326, 8.972, 6.686], [7.544, 6.489, 6.822], [5.648, 6.211, 12.664], [9.748, 1.141, 0.909], [14.289, 13.29, 5.606], [12.889, 3.873, 13.265], [3.491, 0.783, 6.862], [12.87, 10.169, 1.956]], "Te": [[8.392, 12.305, 12.274], [8.559, 13.362, 9.564], [12.264, 0.525, 0.524], [7.536, 8.713, 3.836], [11.969, 5.449, 3.004], [12.59, 1.325, 3.411], [4.314, 11.594, 2.41], [0.719, 13.682, 0.847], [5.253, 12.122, 8.131], [7.369, 11.123, 1.262], [6.732, 8.238, 13.953], [12.1, 7.661, 13.365], [4.486, 12.711, 14.361], [6.753, 2.659, 7.443], [3.574, 11.928, 10.395], [8.863, 7.411, 10.036], [12.077, 5.493, 11.45], [11.02, 12.108, 8.854]]}}, "structure_relaxed_by_dft": {"cubic_cell_side_angstrom": 14.5, "positions_angstrom": {"As": [[2.678, 1.181, 0.775], [8.406, 4.931, 7.718], [13.727, 3.712, 6.632], [13.668, 0.961, 9.41], [8.93, 1.599, 13.204], [12.664, 8.386, 6.485], [3.922, 6.198, 0.912], [3.656, 7.059, 12.205], [3.252, 8.333, 3.663], [4.045, 3.256, 12.811], [0.693, 2.331, 3.628], [5.525, 8.761, 10.205], [12.699, 6.847, 8.457], [7.345, 13.158, 4.189], [9.239, 7.502, 5.137], [10.798, 10.205, 3.245], [0.757, 6.007, 10.785], [0.415, 10.953, 5.671], [3.095, 3.215, 6.209], [6.7, 0.549, 13.86], [11.587, 10.532, 12.321], [11.945, 1.946, 12.463], [3.897, 9.697, 6.67], [13.12, 13.104, 3.593], [2.556, 0.794, 9.229], [6.368, 3.846, 4.208], [14.183, 8.319, 3.178], [0.379, 9.004, 13.248], [9.524, 1.975, 3.905], [8.679, 4.292, 1.334]], "Se": [[4.142, 2.841, 4.044], [2.788, 6.092, 3.08], [0.519, 6.256, 8.376], [9.209, 7.596, 12.506], [4.929, 13.357, 4.245], [2.49, 11.682, 6.664], [10.196, 10.185, 0.93], [1.173, 3.03, 1.412], [6.604, 5.296, 2.192], [13.599, 0.351, 11.722], [9.211, 1.312, 9.717], [11.563, 3.168, 10.308], [10.638, 12.688, 12.733], [10.831, 12.491, 4.138], [7.078, 10.046, 8.94], [9.824, 6.422, 1.38], [5.666, 0.233, 11.709], [2.21, 12.173, 13.954], [12.569, 1.721, 6.123], [2.309, 1.541, 12.956], [13.697, 10.224, 7.627], [5.488, 2.482, 0.129], [11.773, 5.066, 7.1], [7.235, 1.812, 3.2], [0.972, 2.637, 9.365], [9.499, 0.978, 6.163], [5.365, 2.425, 10.965], [8.668, 3.986, 13.422], [14.367, 4.459, 4.32], [2.194, 8.115, 5.83], [13.887, 11.169, 12.571], [7.687, 11.149, 5.522], [7.424, 14.346, 6.27], [2.008, 6.214, 13.812], [4.953, 10.567, 11.814], [3.604, 8.558, 8.784], [7.431, 5.513, 9.84], [4.653, 4.552, 7.427], [0.57, 8.421, 10.924], [0.751, 13.67, 8.91], [11.081, 10.216, 9.943], [3.173, 5.511, 10.439], [13.867, 6.546, 1.414], [4.48, 8.519, 0.791], [1.564, 9.502, 2.347], [9.672, 4.252, 4.602], [10.294, 8.949, 6.771], [7.359, 6.703, 6.419], [5.727, 5.964, 12.83], [9.668, 0.676, 0.789], [14.142, 13.291, 5.759], [13.17, 3.804, 13.476], [3.556, 0.97, 6.977], [12.998, 10.161, 2.219]], "Te": [[8.223, 11.874, 12.52], [8.601, 13.441, 9.678], [12.242, 0.138, 0.524], [7.442, 9.146, 3.931], [11.538, 5.265, 2.956], [12.675, 1.242, 3.248], [4.594, 11.354, 2.73], [0.833, 13.715, 0.991], [5.512, 12.063, 8.179], [7.771, 10.973, 0.764], [6.873, 8.174, 13.815], [12.642, 7.676, 13.992], [4.551, 12.725, 0.3], [6.68, 2.962, 7.363], [3.584, 11.946, 10.19], [8.934, 7.629, 10.002], [12.111, 5.33, 11.699], [11.033, 12.4, 8.677]]}}, "run_times": ["melt and quench on a learned NEP in LAMMPS, and an anneal on PET-MAD-S 1.6, 6 runs (98 to 102 atoms): 1,160 to 1,235 s each on 4 vCPUs (AMD EPYC).", "r²SCAN+rVV10 relaxation in VASP, 6 runs (98 to 102 atoms): 1,445 to 2,760 s each on 16 vCPUs (AMD EPYC, Intel Xeon).", "r²SCAN response to a field in VASP, 3 runs (98 to 102 atoms): 1,243 to 1,997 s each on 16 vCPUs (Intel Xeon).", "r²SCAN+rVV10 force constants in VASP, 3 runs (98 to 102 atoms): 522 to 810 s each on 16 vCPUs (AMD EPYC, Intel Xeon).", "r²SCAN+rVV10 elastic constants in VASP, with no result: 854 s on 16 vCPUs (Intel Xeon).", "HSE06 levels in VASP, 4 runs (98 to 102 atoms): 160 to 257 s each on 16 vCPUs (AMD EPYC, Intel Xeon).", "r²SCAN optical spectrum in VASP, 4 runs (98 to 102 atoms): 516 to 739 s each on 16 vCPUs (AMD EPYC, Intel Xeon).", "r²SCAN+rVV10 elastic constants in VASP, 5 runs (98 to 102 atoms): 639 to 1,255 s each on 16 vCPUs (AMD EPYC, Intel Xeon).", "r²SCAN response to a field in VASP, with no result: 102 s on 16 vCPUs (Intel Xeon)."]}